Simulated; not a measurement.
{"formula": "CaAl2Si2O8", "space_group": "P-1", "property": "point defect", "of": {"defect": "Ti on Al's site", "site": ["Al", "2i", 0.3802, 0.4324, 0.8101]}, "method": {"name": "r²SCAN supercell at one k-point, searched from several starting structures in PBEsol, corrected for its size, and set against HSE06's band edges", "program": "VASP 6.6.1, with our DFT code for the band edges and the permittivity, and pydefect 0.10.1 for the correction"}, "notes": ["Only the nearest neighbours are listed, so longer bonds may be left out.", "The remaining notes are on the crystal's structure and ground state.", "The gap in r²SCAN is typically 20 to 30% too narrow, by our tests."], "caution": "Some of these results are doubtful; see the notes after them.", "structure": {"cell": {"a": 8.149, "b": 8.765, "c": 9.474, "alpha": 89.68, "beta": 82.3, "gamma": 84.89}, "sites": [["Ca", "2i", 0.1892, 0.0816, 0.0767], ["Ca", "2i", 0.2677, 0.4224, 0.5], ["Al", "2i", 0.0238, 0.7778, 0.555], ["Al", "2i", 0.1114, 0.7278, 0.0475], ["Al", "2i", 0.3802, 0.4324, 0.8101], ["Al", "2i", 0.4997, 0.0598, 0.3112], ["Si", "2i", 0.0016, 0.4458, 0.2061], ["Si", "2i", 0.1064, 0.07, 0.706], ["Si", "2i", 0.4044, 0.7607, 0.4459], ["Si", "2i", 0.4762, 0.7462, 0.9544], ["O", "2i", 0.0066, 0.0651, 0.331], ["O", "2i", 0.0088, 0.7002, 0.8982], ["O", "2i", 0.026, 0.12, 0.8703], ["O", "2i", 0.0664, 0.3778, 0.3531], ["O", "2i", 0.089, 0.2071, 0.5901], ["O", "2i", 0.1337, 0.5592, 0.1377], ["O", "2i", 0.1828, 0.4658, 0.7539], ["O", "2i", 0.2282, 0.6983, 0.5108], ["O", "2i", 0.2924, 0.8255, 0.0217], ["O", "2i", 0.295, 0.0102, 0.7122], ["O", "2i", 0.3725, 0.9148, 0.3596], ["O", "2i", 0.3955, 0.2802, 0.9289], ["O", "2i", 0.4329, 0.1314, 0.1536], ["O", "2i", 0.4455, 0.5958, 0.8723], ["O", "2i", 0.4748, 0.2154, 0.4325], ["O", "2i", 0.4974, 0.3887, 0.6414]], "relaxed_in": "r²SCAN", "starting_structure": "a calculated one from the Materials Project"}, "values": {"stable_charges": null, "transition_levels": null, "formation_energy_with_fermi_level_at_valence_band_top_eV": null, "formation_energy_with_fermi_level_in_mid_gap_eV": null}, "ground_state": {"method": "r²SCAN", "program": "our DFT code", "energy_above_hull_meV_per_atom": 4, "magnetic_order": "none"}, "notes_on_the_results": {"notes": ["Charges from +1 to −3 were calculated, in a supercell of 104 atoms whose images lie 11.4 Å apart. There, at one mean-value k-point, away from Γ, VASP relaxed 26 defect structures with PBEsol, and then, with r²SCAN, the best at each charge that the defect held. A relaxation stops, often at its first step in the second functional, once it is predicted to gain under 4 meV more in the first or 8 meV in the second, and that gain is counted. One that runs out of steps may have up to 50 meV left. The size correction (after Kumagai and Oba) uses a static permittivity of 5.5 to 10.2 by axis. Of three sites it is on the one that is lowest at a charge of +1, by 0.05 and 0.25 eV in PBEsol. Its other charges were started only there, and on another site its levels may differ. Of the four sites that Al has, only three were calculated.", "The band edges are HSE06's, by our DFT code, 6.7 eV apart. Aligned by the mean electrostatic potential, HSE06's valence-band top lies 0.84 eV below r²SCAN's, and its conduction-band bottom 0.27 eV above r²SCAN's, whose gap is 5.61 eV with the supercell's settings. Unless it is said below, a deep level stays put while those edges move, so its depth changes by that edge's shift.", "The defect's levels aren't settled, since at a charge of −1 a run didn't finish or didn't settle.", "The study goes on without counting those runs of the defect, so none of the numbers below is settled. As the Fermi level rises through the gap, the defect's charge goes from +1 to 0, then −2. (+1/0) lies 4.65 eV above the valence-band top and 2.08 eV below the conduction-band bottom. (0/−2) lies 6.28 eV above the valence-band top and 0.45 eV below the conduction-band bottom. It takes more than one electron at once (negative U), and there the charge −1 lies 0.47 eV higher. A missing state could only deepen the donor level.", "At a charge of +1, it has 4 O at 1.77 to 1.84 Å, where Al had 4 O at 1.71 to 1.77 Å. At a charge of 0, with one unpaired electron and 94% of the atoms' spin on one Ti, it has 4 O at 1.83 to 1.99 Å, where Al had 4 O at 1.71 to 1.77 Å. At a charge of −2, with one unpaired electron and 92% of the atoms' spin on one Ti, it has 4 O at 1.83 to 2.10 Å, where Al had 4 O at 1.71 to 1.77 Å, and lies 0.5 Å off the site, and one O atom has moved 1.8 Å off its site.", "Formation energy, not settled: 0.03 eV with the Fermi level in mid-gap (−3.33 eV at the valence-band top and 0.42 eV at the conduction-band bottom), under the conditions of growth that favour the defect most, with chemical potentials, counted from the elements at 0 K, of −1.32 eV for Ti and −1.70 eV for Al, in equilibrium with solid SiO₂ from the Materials Project, solid Al₂SiO₅ from the Materials Project and solid Ti₂O₃ from the Materials Project. Where the energy is below zero, the defect would form until it had moved the Fermi level. These energies put the crystal 4 meV per atom above its competing phases of other formulas, which is within the functional's error, so it is taken as level with them, which narrows the chemical potentials' range or fixes them.", "At a charge of 0 the defect can capture a hole from the valence-band top, which frees 4.65 eV. Its luminescence isn't settled, since its levels aren't, so these numbers are only for information. The atoms then move, by 2.5 amu^½ Å in mass-weighted distance, and give 1.58 eV to phonons, so the emission peaks at 3.07 eV. Of that relaxation, 0.46 eV is the correction for the cell's size, mostly for the ions' polarisation beyond it. The motion and its forces are only those within the cell. By the forces that set off that motion, the phonons' mean energy is 86 meV, and so the Huang–Rhys factor is 18. That makes the band 0.87 eV wide at half its height in the cold, and 0.90 eV at 300 K. The two states' parabolas cross 1.5 eV up, which is the classical barrier to capture without light. Any error in HSE06's gap passes into these energies.", "At a charge of −1 at least one starting structure didn't settle, or rearranged the whole cell, and is left out. Where Ti has a partly filled d or f shell, its levels are less sure, since r²SCAN misplaces such a shell.", "Another form of this crystal is 4 meV per atom lower, so this one may be unstable to a distortion that this supercell can't hold."], "on_the_method": {"known_error": "Twenty donors' levels were 0.15 eV from measured ones on average, but the seven deeper than 0.1 eV were 0.4 off and the worst 1.4; formation energies were 0.5 eV off for Schottky and Frenkel pairs, nearly all in halides, and a like calculation of neutral oxygen vacancies was 0.8 eV off."}}, "run_times": {"this_property": ["Our DFT code, r²SCAN single point (52 atoms, 16 k-points): 9 s on 16 vCPUs (AMD EPYC).", "Our DFT code, HSE06 single point (52 atoms, 12 k-points): 2.5 min on 32 vCPUs (AMD EPYC).", "Our DFT code, r²SCAN single point with band energies (52 atoms, 36 k-points, bands at 4 k-points): 17 s on 16 vCPUs (AMD EPYC).", "Our DFT code, r²SCAN DFPT Γ-point phonons, permittivity and Born charges with their ground state (52 atoms, 16 k-points, further k-points of its own for the field's response): 9 s on one H100 GPU.", "pydefect, finite-size charge corrections, 28 runs: 2 to 4 s each on 4 vCPUs, summing to 66 s.", "Its runs, timed or not, include those on the perfect crystal, and any on an element, but not those behind its hull of competing phases."]}}